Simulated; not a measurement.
{"formula": "ScTiCo4", "space_group": "F-43m", "property": "orbital make-up of the electronic states", "method": {"name": "r²SCAN, with Löwdin's projections of the states", "program": "our DFT code", "known_error": "In our tests on 61 crystals, our DFT code and VASP agreed within 0.05 eV on a centre and 1 point on a share nine times in ten, but another choice of orbitals often changes a share by 10 to 60% of itself, and typically moves a centre by 0.1 eV, or by 0.3 for an early metal's d and 0.7 for a metal's p."}, "notes": ["Our DFT code projects the states on free atoms' orbitals, made orthogonal by Löwdin's method, and our own script averages over energy, so counts and shares are approximate.", "A shell's centre is the mean energy of the middle 80% of its filled states, over all its element's atoms, and its marks are the means around their 10% and 90% points. Its count includes its share of the bonds, so a formally empty shell has one too.", "Energies are from the Fermi level, and states are counted down to −12 eV, or −17 for Sc 3d and Ti 3d. A shell may have gaps between its marks, so its centre is a mean and needn't be a level. Weight in a distant band can pull a mark far out, and the centre too.", "Densities of states are of both spins, and are converged to about 5%, except beside narrow peaks and in dips. Those at the Fermi level are averaged over about 0.1 eV, so beside a steep edge they take in its tail.", "The rest of the states lies in shells that aren't named, such as most elements' outer s, or in no orbital, as between the atoms. Most metals' empty p shells aren't projected on, so their neighbours' counts and shares take in part of that weight.", "The d shell of Sc is wide enough to take in part of the neighbours' states, so its weight in the filled states and at the Fermi level can be too high.", "The remaining notes are on the crystal's structure and ground state.", "r²SCAN puts the magnetic metals Cr, Fe and Co too low in energy beside many of their compounds, so one that has been made can seem unstable, most of all where that element is among its competing phases.", "r²SCAN can give a metal moments that are too large, or that the real one lacks, and can choose the wrong order."], "values": {"filled_shells": {"Sc 3d": {"electrons_per_atom": 2.0, "centre_eV": -2.36, "lower_mark_eV": -4.6, "upper_mark_eV": -0.4}, "Ti 3d": {"electrons_per_atom": 2.9, "centre_eV": -2.11, "lower_mark_eV": -4.2, "upper_mark_eV": -0.4}, "Co 3d": {"electrons_per_atom": 7.8, "centre_eV": -2.62, "lower_mark_eV": -4.3, "upper_mark_eV": -0.9}}, "states_at_the_fermi_level_per_eV_per_atom": 0.88, "mean_states_per_eV_per_atom_in_ranges_from_the_fermi_level": {"−1.5 to 0 eV": 0.86, "−0.3 to 0 eV": 1.08, "0 to 0.3 eV": 0.66, "0 to 1.5 eV": 1.39}, "shares_at_the_fermi_level_percent": {"Co 3d": 56, "Ti 3d": 16, "Sc 3d": 10, "the rest": 17}, "states_at_the_fermi_level_per_eV_per_atom_of_its_element": {"Sc 3d": 0.54, "Ti 3d": 0.85, "Co 3d": 0.74}}, "structure": {"cell": {"a": 6.79}, "sites": [["Sc", "4a", 0, 0, 0], ["Ti", "4c", 0.25, 0.25, 0.25], ["Co", "16e", 0.625, 0.625, 0.625]], "relaxed_in": "r²SCAN", "starting_structure": "a calculated one from the Alexandria database"}, "ground_state": {"method": "r²SCAN", "program": "our DFT code", "energy_above_hull_meV_per_atom": 41, "magnetic_order": "ferrimagnetic"}, "notes_on_the_results": {"notes": ["Within 1.5 eV of the Fermi level the density of states, per eV and atom and averaged over about 0.1 eV, is highest (2.14) at +0.95 eV. Within 1.5 eV of the Fermi level it is lowest (0.53) at −1.10 eV."]}, "run_times": {"this_property": ["Our DFT code, r²SCAN single point with density of states (6 atoms, 9×9×9 k-mesh, 17×17×17 k-mesh for the density of states, spin-polarised): 76 s on 4 vCPUs (AMD EPYC)."]}}